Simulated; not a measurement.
{"formula": "SrNb2V2O11", "space_group": "R-3m", "property": "dielectric response", "method": {"name": "r²SCAN perturbation theory, at 0 K", "program": "dft"}, "notes": ["The indices and the reflectance, at normal incidence, hold well below the gap and above the vibrations, and the polarisability is by Clausius and Mossotti's relation. A single permittivity is a mean over directions, and the single index and the reflectance follow from the mean electronic permittivity. The principal indices are listed lowest first, and the birefringence is their spread.", "Tensors have x along a and y in the plane of a and b, and a Born tensor is that of the atom at its site's listed position, with a row for each direction of the field. An element's sites are numbered in the structure's order.", "The listed frequencies are harmonic, at Γ and transverse, with each degenerate set given once, and a negative one is imaginary. Stability away from Γ wasn't calculated.", "The remaining notes are on the crystal's structure and ground state.", "In our tests on thirteen oxides of pentavalent V, the gap in r²SCAN was from 13% narrower than the measured one to 30% wider, and more often wider."], "caution": "Some of these results are doubtful; see the notes after them.", "values": {"static_permittivity": null, "electronic_permittivity": 4.51, "ionic_permittivity": null, "refractive_index": 2.12, "principal_refractive_indices": [2.019, 2.175, 2.175], "birefringence": 0.155, "reflectance_below_the_gap": 0.129, "electronic_polarisability_Å3_per_formula_unit": 30.9, "static_permittivity_tensor": null, "electronic_permittivity_tensor": [[4.73, 0, 0], [0, 4.73, 0], [0, 0, 4.08]], "born_charges_e": [{"site": "Sr", "mean": 2.67, "tensor": [[2.46, 0, 0], [0, 2.46, 0], [0, 0, 3.07]]}, {"site": "Nb", "mean": 8.92, "tensor": [[9.58, 0, 0], [0, 9.58, 0], [0, 0, 7.61]]}, {"site": "V", "mean": 4.45, "tensor": [[4.83, 0, 0], [0, 4.83, 0], [0, 0, 3.71]]}, {"site": "O1", "mean": -1.52, "tensor": [[-0.82, 0, 0], [0, -0.82, 0], [0, 0, -2.91]]}, {"site": "O2", "mean": -3.37, "tensor": [[-1.24, 0, 0], [0, -6.42, 3.18], [0, 2.21, -2.44]]}, {"site": "O3", "mean": -2.72, "tensor": [[-4.04, 1.77, 1.69], [1.77, -2.0, -0.98], [1.26, -0.72, -2.1]]}], "infrared_active_frequencies_cm-1": [-69, 53, 134, 162, 170, 246, 262, 341, 375, 402, 411, 539, 702, 811, 972, 1025], "permittivity_that_each_adds": null, "other_optical_frequencies_cm-1": [-23, 123, 135, 141, 184, 189, 312, 329, 343, 424, 454, 710, 946, 978], "highest_polar_longitudinal_frequency_cm-1": 1029}, "structure": {"cell": {"a": 5.548, "c": 26.999}, "sites": [["Sr", "3a", 0, 0, 0], ["Nb", "6c", 0, 0, 0.1289], ["V", "6c", 0, 0, 0.3929], ["O", "6c", 0, 0, 0.3325], ["O", "9d", 0.5, 0, 0.5], ["O", "18h", 0.1607, 0.8393, 0.0787]], "relaxed_in": "r²SCAN", "starting_structure": "a calculated one, made by putting other elements into a structure from the Materials Project or the Crystallography Open Database and relaxing it with the learned potential PET-OMat"}, "ground_state": {"method": "r²SCAN", "program": "dft", "energy_above_hull_meV_per_atom": 5, "magnetic_order": "none"}, "notes_on_the_results": {"notes": ["The static permittivity is too unsure to count as a result. A vibration at Γ is imaginary, at 69i cm⁻¹, so in r²SCAN the crystal would distort, unless zero-point motion or heat holds it. The ions' response holds only at a minimum. Moving the atoms along the vibration at 69i cm⁻¹ would lower the space group to Cm or C2, or further, depending on how its components are combined. From the electrons and the real vibrations alone, the static permittivity would be 191 in the plane of a and b and 13.6 along c, with a mean of 132. That leaves out a polar vibration that came out imaginary or at zero, so a real crystal's value may be far higher for a field along that vibration's dipole.", "The lowest optical vibration's kinetic energy is 53% O and 42% Sr, and the highest one's 91% O.", "By site, the lowest vibration's kinetic energy is 42% Sr, 18% O1, 18% O2 and 17% O3.", "The structure's symmetry forbids piezoelectricity."], "on_the_method": {"known_error": "In our tests against measurements, in r²SCAN, electronic permittivities under 5, in transition metals' compounds, were typically 10% off (4 crystals)."}}, "run_times": {"this_property": ["r²SCAN DFPT Γ-point phonons, permittivity and Born charges with their ground state (16 atoms, 64 k-points, further k-points of its own for the field's response): 47 s on 16 vCPUs (Intel Xeon)."]}}